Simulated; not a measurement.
{"formula": "MnFe2Ru", "space_group": "F-43m", "property": "a calculation that gave no result", "of": {"calculation": "magnetocrystalline anisotropy", "settings": {"functional": "r2SCAN", "self-consistent": false}}, "method": {"name": "magnetocrystalline anisotropy, for the crystal as relaxed in r²SCAN", "program": "dft"}, "notes": ["The remaining notes are on the crystal's structure and ground state.", "r²SCAN puts the magnetic metals Cr, Fe and Co too low in energy beside many of their compounds, so one that has been made can seem unstable, most of all where that element is among its competing phases.", "r²SCAN can give a metal moments that are too large, or that the real one lacks, and can choose the wrong order."], "caution": "The crystal's structure or ground state is in some doubt; see the notes after the results.", "structure": {"cell": {"a": 5.903}, "sites": [["Mn", "4a", 0, 0, 0], ["Fe", "4b", 0.5, 0.5, 0.5], ["Fe", "4c", 0.25, 0.25, 0.25], ["Ru", "4d", 0.75, 0.75, 0.75]], "relaxed_in": "r²SCAN", "starting_structure": "a calculated one from the Alexandria database"}, "ground_state": {"method": "r²SCAN", "program": "dft", "energy_above_hull_meV_per_atom": 120, "magnetic_order": "antiferromagnetic"}, "notes_on_the_results": {"notes": ["The anisotropy is not settled, since the spins' response to spin–orbit coupling comes out unstable. An unstable response may be the method's fault, or the calculated collinear order may be no minimum.", "The remaining notes are on the crystal's structure and ground state.", "The crystal's relaxation moved far from the starting structure.", "The crystal's relaxation began in space group I-4m2 with 4 atoms in the primitive cell, and ended within 0.03 Å of the higher symmetry of space group F-43m.", "In its magnetic order, a distortion strains the crystal by up to 1.5% and shifts atoms by up to 0.03 Å, which is averaged out in the structure that is given."]}, "run_times": {"this_calculation": ["r²SCAN single point with force-theorem magnetic anisotropy, stopped by an error, 3 runs (8 atoms, 405 k-points, spin-polarised): 94 s to 2.1 min each on 16 vCPUs (Intel Xeon), summing to 5.6 min."]}}